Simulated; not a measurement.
{"formula": "FeAsO4", "space_group": "Imma", "property": "infrared spectrum", "method": {"name": "r²SCAN+U (U = 2.5 eV on Fe), from the harmonic vibrations at Γ and the Born charges, with those charges from Berry phases, and with the electronic permittivity in HSE06", "program": "dft", "known_error": "In our tests of r²SCAN on 200 measured infrared and Raman lines of 41 crystals, half of the frequencies were within 1.6% and nine in ten within 7%, soft ones worst, but no intensity was compared with a measurement; none of those tests was on a magnet."}, "notes": ["In our tests HSE06's electronic permittivity was 5% below the measured one in MnO, and 7 to 25% below PBEsol+U's in four oxides.", "By symmetry, the optical modes are 13Ag + 12B1g + 12B2g + 14B3g, seen in Raman spectra alone; 16B1u + 13B2u + 14B3u, seen in infrared spectra alone; and 11Au, seen in neither.", "Only a few kinds of bond are examined in naming a mode's motion, so it may also stretch others.", "The lines are at their harmonic, transverse frequencies. Stability away from Γ wasn't calculated. Intensities are areas, averaged over directions and for a mole of the formula as it's written. A relative one has the largest as 100, and is null where symmetry forbids the line. Brackets give the direction of the field that is absorbed. Only the main shares of the kinetic energy are given.", "The remaining notes are on the crystal's structure and ground state.", "A real form can lie above another if it is made at high pressure or temperature. DFT can also misrank two forms, as r²SCAN puts rutile above anatase, and hcp Co above bcc.", "In our tests on oxides, the gap in r²SCAN with a U missed measured ones by 0.5 eV on average, and was about as often too wide as too narrow.", "r²SCAN+U can choose the wrong magnetic order, or give one to a crystal that really has none."], "values": {"infrared_active_lines": 43, "strongest_line_cm-1": 878, "its_intensity_km_per_mol": 876, "total_intensity_km_per_mol": 5161, "highest_polar_longitudinal_frequency_cm-1": 990, "lines": [{"frequency_cm-1": 66, "symmetry": "B1g", "relative_intensity": null, "raman_active": true, "kinetic_energy": "As 41%, O 31%, Fe 28%", "motion": "shifts AsO₄ groups"}, {"frequency_cm-1": 98, "symmetry": "B1u (∥ c)", "relative_intensity": 0, "raman_active": false, "kinetic_energy": "As 48%, O 32%, Fe 20%", "motion": "shifts AsO₄ groups"}, {"frequency_cm-1": 104, "symmetry": "B3u (∥ a)", "relative_intensity": 0, "raman_active": false, "kinetic_energy": "Fe 45%, As 30%, O 25%"}, {"frequency_cm-1": 106, "symmetry": "B3g", "relative_intensity": null, "raman_active": true, "kinetic_energy": "Fe 43%, As 29%, O 28%"}, {"frequency_cm-1": 115, "symmetry": "B1g", "relative_intensity": null, "raman_active": true, "kinetic_energy": "O 37%, As 34%, Fe 29%"}, {"frequency_cm-1": 116, "symmetry": "B2g", "relative_intensity": null, "raman_active": true, "kinetic_energy": "As 47%, O 37%, Fe 16%", "motion": "shifts AsO₄ groups"}, {"frequency_cm-1": 116, "symmetry": "B1u (∥ c)", "relative_intensity": 0, "raman_active": false, "kinetic_energy": "As 42%, Fe 36%, O 21%"}, {"frequency_cm-1": 118, "symmetry": "Ag", "relative_intensity": null, "raman_active": true, "kinetic_energy": "As 58%, O 40%", "motion": "shifts AsO₄ groups"}, {"frequency_cm-1": 119, "symmetry": "B3g", "relative_intensity": null, "raman_active": true, "kinetic_energy": "O 37%, Fe 36%, As 27%", "motion": "shifts AsO₄ groups"}, {"frequency_cm-1": 125, "symmetry": "B3u (∥ a)", "relative_intensity": 0, "raman_active": false, "kinetic_energy": "As 57%, Fe 24%, O 18%", "motion": "shifts AsO₄ groups"}, {"frequency_cm-1": 138, "symmetry": "Au", "relative_intensity": null, "raman_active": false, "kinetic_energy": "As 42%, Fe 33%, O 25%", "motion": "shifts AsO₄ groups"}, {"frequency_cm-1": 147, "symmetry": "B3g", "relative_intensity": null, "raman_active": true, "kinetic_energy": "As 44%, Fe 34%, O 22%"}, {"frequency_cm-1": 155, "symmetry": "B2u (∥ b)", "relative_intensity": 0, "raman_active": false, "kinetic_energy": "Fe 67%, O 25%"}, {"frequency_cm-1": 159, "symmetry": "B2u (∥ b)", "relative_intensity": 0, "raman_active": false, "kinetic_energy": "Fe 46%, As 31%, O 23%"}, {"frequency_cm-1": 169, "symmetry": "B1u (∥ c)", "relative_intensity": 2, "raman_active": false, "kinetic_energy": "Fe 46%, O 34%, As 20%"}, {"frequency_cm-1": 172, "symmetry": "B1g", "relative_intensity": null, "raman_active": true, "kinetic_energy": "Fe 69%, O 24%"}, {"frequency_cm-1": 179, "symmetry": "B3g", "relative_intensity": null, "raman_active": true, "kinetic_energy": "O 79%, As 18%", "motion": "turns AsO₄ groups"}, {"frequency_cm-1": 179, "symmetry": "Ag", "relative_intensity": null, "raman_active": true, "kinetic_energy": "As 58%, O 33%", "motion": "shifts AsO₄ groups"}, {"frequency_cm-1": 179, "symmetry": "B3u (∥ a)", "relative_intensity": 0, "raman_active": false, "kinetic_energy": "O 77%, As 16%", "motion": "turns AsO₄ groups"}, {"frequency_cm-1": 184, "symmetry": "Au", "relative_intensity": null, "raman_active": false, "kinetic_energy": "O 95%", "motion": "turns AsO₄ groups"}, {"frequency_cm-1": 188, "symmetry": "B2g", "relative_intensity": null, "raman_active": true, "kinetic_energy": "O 60%, As 39%", "motion": "shifts AsO₄ groups"}, {"frequency_cm-1": 195, "symmetry": "Au", "relative_intensity": null, "raman_active": false, "kinetic_energy": "Fe 48%, O 41%"}, {"frequency_cm-1": 198, "symmetry": "B1g", "relative_intensity": null, "raman_active": true, "kinetic_energy": "O 75%, As 24%", "motion": "turns AsO₄ groups"}, {"frequency_cm-1": 199, "symmetry": "B3u (∥ a)", "relative_intensity": 32, "raman_active": false, "kinetic_energy": "O 52%, Fe 47%"}, {"frequency_cm-1": 200, "symmetry": "Ag", "relative_intensity": null, "raman_active": true, "kinetic_energy": "O 91%", "motion": "turns AsO₄ groups"}, {"frequency_cm-1": 205, "symmetry": "B1u (∥ c)", "relative_intensity": 3, "raman_active": false, "kinetic_energy": "Fe 66%, O 32%"}, {"frequency_cm-1": 208, "symmetry": "B2g", "relative_intensity": null, "raman_active": true, "kinetic_energy": "O 94%", "motion": "turns AsO₄ groups"}, {"frequency_cm-1": 211, "symmetry": "B3u (∥ a)", "relative_intensity": 0, "raman_active": false, "kinetic_energy": "O 64%, Fe 24%"}, {"frequency_cm-1": 225, "symmetry": "B3g", "relative_intensity": null, "raman_active": true, "kinetic_energy": "As 47%, O 27%, Fe 26%"}, {"frequency_cm-1": 230, "symmetry": "B2u (∥ b)", "relative_intensity": 2, "raman_active": false, "kinetic_energy": "O 88%", "motion": "turns AsO₄ groups"}, {"frequency_cm-1": 235, "symmetry": "B1u (∥ c)", "relative_intensity": 2, "raman_active": false, "kinetic_energy": "O 58%, Fe 29%"}, {"frequency_cm-1": 236, "symmetry": "B2u (∥ b)", "relative_intensity": 2, "raman_active": false, "kinetic_energy": "O 71%, Fe 19%"}, {"frequency_cm-1": 237, "symmetry": "B1g", "relative_intensity": null, "raman_active": true, "kinetic_energy": "O 80%", "motion": "turns AsO₄ groups"}, {"frequency_cm-1": 256, "symmetry": "B2u (∥ b)", "relative_intensity": 12, "raman_active": false, "kinetic_energy": "Fe 45%, O 41%"}, {"frequency_cm-1": 256, "symmetry": "B2g", "relative_intensity": null, "raman_active": true, "kinetic_energy": "O 61%, Fe 23%, As 16%"}, {"frequency_cm-1": 259, "symmetry": "Au", "relative_intensity": null, "raman_active": false, "kinetic_energy": "O 78%, Fe 18%", "motion": "turns AsO₄ groups"}, {"frequency_cm-1": 264, "symmetry": "B1g", "relative_intensity": null, "raman_active": true, "kinetic_energy": "O 75%, As 17%"}, {"frequency_cm-1": 264, "symmetry": "B1u (∥ c)", "relative_intensity": 4, "raman_active": false, "kinetic_energy": "Fe 47%, O 42%"}, {"frequency_cm-1": 269, "symmetry": "B3g", "relative_intensity": null, "raman_active": true, "kinetic_energy": "O 77%", "motion": "turns AsO₄ groups"}, {"frequency_cm-1": 277, "symmetry": "B1u (∥ c)", "relative_intensity": 3, "raman_active": false, "kinetic_energy": "O 59%, As 22%, Fe 18%"}, {"frequency_cm-1": 281, "symmetry": "Au", "relative_intensity": null, "raman_active": false, "kinetic_energy": "Fe 61%, O 39%"}, {"frequency_cm-1": 282, "symmetry": "B2g", "relative_intensity": null, "raman_active": true, "kinetic_energy": "O 90%"}, {"frequency_cm-1": 287, "symmetry": "B3u (∥ a)", "relative_intensity": 7, "raman_active": false, "kinetic_energy": "O 67%, Fe 25%"}, {"frequency_cm-1": 289, "symmetry": "Ag", "relative_intensity": null, "raman_active": true, "kinetic_energy": "Fe 51%, O 47%"}, {"frequency_cm-1": 299, "symmetry": "B1g", "relative_intensity": null, "raman_active": true, "kinetic_energy": "O 60%, Fe 32%"}, {"frequency_cm-1": 311, "symmetry": "B3g", "relative_intensity": null, "raman_active": true, "kinetic_energy": "O 52%, As 34%"}, {"frequency_cm-1": 324, "symmetry": "B3u (∥ a)", "relative_intensity": 0, "raman_active": false, "kinetic_energy": "Fe 37%, As 34%, O 29%"}, {"frequency_cm-1": 326, "symmetry": "B2u (∥ b)", "relative_intensity": 15, "raman_active": false, "kinetic_energy": "O 59%, Fe 33%", "motion": "stretches Fe–O"}, {"frequency_cm-1": 327, "symmetry": "B1u (∥ c)", "relative_intensity": 52, "raman_active": false, "kinetic_energy": "Fe 47%, O 43%", "motion": "stretches Fe–O"}, {"frequency_cm-1": 333, "symmetry": "B2g", "relative_intensity": null, "raman_active": true, "kinetic_energy": "O 72%, Fe 27%"}, {"frequency_cm-1": 343, "symmetry": "B2u (∥ b)", "relative_intensity": 24, "raman_active": false, "kinetic_energy": "O 53%, Fe 45%", "motion": "stretches Fe–O"}, {"frequency_cm-1": 356, "symmetry": "Ag", "relative_intensity": null, "raman_active": true, "kinetic_energy": "O 93%", "motion": "bends AsO₄ groups"}, {"frequency_cm-1": 361, "symmetry": "Au", "relative_intensity": null, "raman_active": false, "kinetic_energy": "O 75%, Fe 19%", "motion": "bends AsO₄ groups"}, {"frequency_cm-1": 364, "symmetry": "B3u (∥ a)", "relative_intensity": 14, "raman_active": false, "kinetic_energy": "O 92%", "motion": "turns AsO₄ groups"}, {"frequency_cm-1": 367, "symmetry": "B3g", "relative_intensity": null, "raman_active": true, "kinetic_energy": "O 79%, Fe 18%", "motion": "stretches Fe–O"}, {"frequency_cm-1": 370, "symmetry": "B1u (∥ c)", "relative_intensity": 1, "raman_active": false, "kinetic_energy": "O 78%, Fe 20%", "motion": "bends AsO₄ groups"}, {"frequency_cm-1": 377, "symmetry": "B3u (∥ a)", "relative_intensity": 11, "raman_active": false, "kinetic_energy": "O 43%, Fe 34%, As 23%", "motion": "stretches Fe–O"}, {"frequency_cm-1": 379, "symmetry": "Ag", "relative_intensity": null, "raman_active": true, "kinetic_energy": "O 81%, Fe 15%", "motion": "bends AsO₄ groups"}, {"frequency_cm-1": 385, "symmetry": "B2g", "relative_intensity": null, "raman_active": true, "kinetic_energy": "O 40%, Fe 32%, As 28%", "motion": "bends AsO₄ groups"}, {"frequency_cm-1": 397, "symmetry": "B1g", "relative_intensity": null, "raman_active": true, "kinetic_energy": "O 65%, As 19%, Fe 16%", "motion": "stretches Fe–O"}, {"frequency_cm-1": 403, "symmetry": "Au", "relative_intensity": null, "raman_active": false, "kinetic_energy": "O 96%", "motion": "bends AsO₄ groups"}, {"frequency_cm-1": 405, "symmetry": "B2u (∥ b)", "relative_intensity": 4, "raman_active": false, "kinetic_energy": "O 77%, As 20%", "motion": "bends AsO₄ groups"}, {"frequency_cm-1": 414, "symmetry": "B1u (∥ c)", "relative_intensity": 0, "raman_active": false, "kinetic_energy": "O 60%, Fe 23%, As 17%", "motion": "stretches Fe–O"}, {"frequency_cm-1": 415, "symmetry": "B1g", "relative_intensity": null, "raman_active": true, "kinetic_energy": "O 93%", "motion": "bends AsO₄ groups"}, {"frequency_cm-1": 422, "symmetry": "B3u (∥ a)", "relative_intensity": 6, "raman_active": false, "kinetic_energy": "O 67%, Fe 18%, As 15%", "motion": "bends AsO₄ groups"}, {"frequency_cm-1": 425, "symmetry": "B2g", "relative_intensity": null, "raman_active": true, "kinetic_energy": "O 85%", "motion": "bends AsO₄ groups"}, {"frequency_cm-1": 427, "symmetry": "Ag", "relative_intensity": null, "raman_active": true, "kinetic_energy": "O 93%", "motion": "bends AsO₄ groups"}, {"frequency_cm-1": 432, "symmetry": "B3g", "relative_intensity": null, "raman_active": true, "kinetic_energy": "O 73%", "motion": "bends AsO₄ groups"}, {"frequency_cm-1": 432, "symmetry": "B1u (∥ c)", "relative_intensity": 29, "raman_active": false, "kinetic_energy": "O 80%, As 16%", "motion": "bends AsO₄ groups"}, {"frequency_cm-1": 435, "symmetry": "Ag", "relative_intensity": null, "raman_active": true, "kinetic_energy": "O 69%, As 21%", "motion": "bends AsO₄ groups"}, {"frequency_cm-1": 446, "symmetry": "B1g", "relative_intensity": null, "raman_active": true, "kinetic_energy": "O 93%", "motion": "bends AsO₄ groups"}, {"frequency_cm-1": 462, "symmetry": "B1u (∥ c)", "relative_intensity": 4, "raman_active": false, "kinetic_energy": "O 80%", "motion": "bends AsO₄ groups"}, {"frequency_cm-1": 469, "symmetry": "Au", "relative_intensity": null, "raman_active": false, "kinetic_energy": "O 90%", "motion": "bends AsO₄ groups"}, {"frequency_cm-1": 470, "symmetry": "B3g", "relative_intensity": null, "raman_active": true, "kinetic_energy": "O 88%", "motion": "bends AsO₄ groups"}, {"frequency_cm-1": 473, "symmetry": "B2u (∥ b)", "relative_intensity": 61, "raman_active": false, "kinetic_energy": "O 78%, As 17%", "motion": "bends AsO₄ groups"}, {"frequency_cm-1": 478, "symmetry": "B3u (∥ a)", "relative_intensity": 6, "raman_active": false, "kinetic_energy": "O 88%", "motion": "bends AsO₄ groups"}, {"frequency_cm-1": 488, "symmetry": "B3g", "relative_intensity": null, "raman_active": true, "kinetic_energy": "O 93%", "motion": "stretches Fe–O"}, {"frequency_cm-1": 544, "symmetry": "Ag", "relative_intensity": null, "raman_active": true, "kinetic_energy": "O 84%, As 16%", "motion": "bends AsO₄ groups"}, {"frequency_cm-1": 551, "symmetry": "B2g", "relative_intensity": null, "raman_active": true, "kinetic_energy": "O 93%", "motion": "bends AsO₄ groups"}, {"frequency_cm-1": 559, "symmetry": "Au", "relative_intensity": null, "raman_active": false, "kinetic_energy": "O 76%, As 17%", "motion": "bends AsO₄ groups"}, {"frequency_cm-1": 568, "symmetry": "B2u (∥ b)", "relative_intensity": 6, "raman_active": false, "kinetic_energy": "O 93%", "motion": "bends AsO₄ groups"}, {"frequency_cm-1": 662, "symmetry": "B3u (∥ a)", "relative_intensity": 46, "raman_active": false, "kinetic_energy": "O 83%, As 17%", "motion": "stretches As–O antisymmetrically"}, {"frequency_cm-1": 666, "symmetry": "B1g", "relative_intensity": null, "raman_active": true, "kinetic_energy": "O 86%", "motion": "stretches As–O antisymmetrically"}, {"frequency_cm-1": 683, "symmetry": "B1u (∥ c)", "relative_intensity": 6, "raman_active": false, "kinetic_energy": "O 85%", "motion": "stretches As–O antisymmetrically"}, {"frequency_cm-1": 726, "symmetry": "B3u (∥ a)", "relative_intensity": 43, "raman_active": false, "kinetic_energy": "O 83%, As 17%", "motion": "stretches As–O antisymmetrically"}, {"frequency_cm-1": 727, "symmetry": "B3g", "relative_intensity": null, "raman_active": true, "kinetic_energy": "O 85%", "motion": "stretches As–O antisymmetrically"}, {"frequency_cm-1": 748, "symmetry": "B2g", "relative_intensity": null, "raman_active": true, "kinetic_energy": "O 88%", "motion": "stretches As–O"}, {"frequency_cm-1": 753, "symmetry": "Au", "relative_intensity": null, "raman_active": false, "kinetic_energy": "O 92%", "motion": "stretches As–O"}, {"frequency_cm-1": 760, "symmetry": "B2u (∥ b)", "relative_intensity": 17, "raman_active": false, "kinetic_energy": "O 91%", "motion": "stretches As–O"}, {"frequency_cm-1": 762, "symmetry": "B1u (∥ c)", "relative_intensity": 22, "raman_active": false, "kinetic_energy": "O 85%", "motion": "stretches As–O antisymmetrically"}, {"frequency_cm-1": 767, "symmetry": "Ag", "relative_intensity": null, "raman_active": true, "kinetic_energy": "O 87%", "motion": "stretches As–O"}, {"frequency_cm-1": 797, "symmetry": "B2g", "relative_intensity": null, "raman_active": true, "kinetic_energy": "O 88%", "motion": "stretches As–O"}, {"frequency_cm-1": 811, "symmetry": "Ag", "relative_intensity": null, "raman_active": true, "kinetic_energy": "O 93%", "motion": "stretches As–O"}, {"frequency_cm-1": 853, "symmetry": "B2u (∥ b)", "relative_intensity": 38, "raman_active": false, "kinetic_energy": "O 79%, As 21%", "motion": "stretches As–O antisymmetrically"}, {"frequency_cm-1": 864, "symmetry": "B1u (∥ c)", "relative_intensity": 0, "raman_active": false, "kinetic_energy": "O 96%", "motion": "stretches As–O"}, {"frequency_cm-1": 871, "symmetry": "B1g", "relative_intensity": null, "raman_active": true, "kinetic_energy": "O 80%, As 20%", "motion": "stretches As–O antisymmetrically"}, {"frequency_cm-1": 874, "symmetry": "B3g", "relative_intensity": null, "raman_active": true, "kinetic_energy": "O 79%, As 21%", "motion": "stretches As–O antisymmetrically"}, {"frequency_cm-1": 874, "symmetry": "Ag", "relative_intensity": null, "raman_active": true, "kinetic_energy": "O 97%", "motion": "stretches As–O"}, {"frequency_cm-1": 878, "symmetry": "B1u (∥ c)", "relative_intensity": 100, "raman_active": false, "kinetic_energy": "O 81%, As 19%", "motion": "stretches As–O antisymmetrically"}, {"frequency_cm-1": 880, "symmetry": "B3u (∥ a)", "relative_intensity": 0, "raman_active": false, "kinetic_energy": "O 79%, As 21%", "motion": "stretches As–O antisymmetrically"}, {"frequency_cm-1": 900, "symmetry": "Au", "relative_intensity": null, "raman_active": false, "kinetic_energy": "O 94%", "motion": "stretches As–O"}, {"frequency_cm-1": 903, "symmetry": "B3g", "relative_intensity": null, "raman_active": true, "kinetic_energy": "O 80%, As 19%", "motion": "stretches As–O antisymmetrically"}, {"frequency_cm-1": 915, "symmetry": "Ag", "relative_intensity": null, "raman_active": true, "kinetic_energy": "O 92%", "motion": "stretches As–O"}, {"frequency_cm-1": 919, "symmetry": "B2u (∥ b)", "relative_intensity": 13, "raman_active": false, "kinetic_energy": "O 92%", "motion": "stretches As–O"}, {"frequency_cm-1": 937, "symmetry": "B2g", "relative_intensity": null, "raman_active": true, "kinetic_energy": "O 90%", "motion": "stretches As–O"}]}, "structure": {"cell": {"a": 10.82, "b": 13.55, "c": 6.554}, "sites": [["Fe", "4a", 0, 0, 0], ["Fe", "8g", 0.25, 0.136, 0.25], ["As", "4e", 0, 0.25, 0.0692], ["As", "8g", 0.25, 0.5731, 0.25], ["O", "8h", 0, 0.1447, 0.9373], ["O", "8i", 0.1275, 0.25, 0.2245], ["O", "16j", 0.1361, 0.0156, 0.2093], ["O", "16j", 0.2185, 0.1395, 0.5449]], "relaxed_in": "r²SCAN+U (U = 2.5 eV on Fe)", "starting_structure": "a measured one from the Crystallography Open Database"}, "ground_state": {"method": "r²SCAN+U", "program": "dft", "energy_above_hull_meV_per_atom": 13, "magnetic_order": "antiferromagnetic"}, "notes_on_the_results": {"notes": ["The Born charges, as means over directions and each element's atoms, are 3.99 for Fe, 3.93 for As and −1.98 for O. A line's dipole needn't follow from the mean Born charges, since their principal values run from 2.80 to 5.00 for Fe, from 2.83 to 5.05 for As and from −3.63 to −0.90 for O.", "The remaining notes are on the crystal's structure and ground state.", "The crystal lies 13 meV per atom above another structure of this formula, one from our own calculations in space group Pbcn."]}, "run_times": {"this_property": ["r²SCAN+U finite-difference Γ-point phonons with their ground state (72 atoms, 16 k-points, spin-polarised): 27 min on 16 vCPUs (Intel Xeon).", "r²SCAN+U single point with Berry-phase polarisation, 32 runs (72 atoms, 45 k-points, spin-polarised): 64 s to 7.9 min each on 16 vCPUs, summing to 1.7 h.", "HSE06 single point (72 atoms, 6 k-points, spin-polarised): 1.9 min on 16 vCPUs (AMD EPYC).", "HSE06 DFPT permittivity and Born charges with their ground state (72 atoms, 6 k-points, further k-points of its own for the field's response, spin-polarised): 19 min on 32 vCPUs (Intel Xeon).", "Together these used 45 vCPU-hours."]}}